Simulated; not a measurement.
{"formula": "Zn3BeS4", "space_group": "R3m", "property": "phonon spectrum", "method": {"name": "harmonic phonons by finite displacements in r²SCAN", "program": "The DFT code for the forces and phonopy 4.13 for the interpolation, with our own scripts for the force constants and sums", "known_error": "In our tests of r²SCAN on insulators without moments, the highest optical frequency at Γ, without any longitudinal shift, was typically 1.3% from the measured one (91 crystals) and the entropy at 298 K 1.2% (62), with nine in ten within about 6 and 4%, but one soft polar mode was 30% too low."}, "notes": ["The force constants are from frozen waves at 8 distinct wavevectors, on a superlattice that is at least 14 Å across.", "The LO–TO splitting is from Born charges and ε∞ found by perturbation theory with r²SCAN.", "The optical frequencies at Γ are without the shift of the longitudinal modes.", "The sums over the modes are given whether or not the crystal survives to each temperature, and leave out anharmonicity and thermal expansion.", "An instability between the calculated wavevectors could be missed, as could a weak one to a uniform strain.", "The Debye temperature is that of a Debye spectrum with the same mean frequency, and can lie far from the usual one, which rests on the sound waves.", "The dispersion's lines are in the reciprocal axes of the conventional cell, and run from Γ up to the wave that doubles the primitive cell. A point with * is interpolated, which is least sure for the lowest branches, and can make a real mode imaginary. At ζ = 0 the longitudinal modes have their shift for that direction.", "Wavevectors q are in the reciprocal axes of the conventional cell.", "The remaining notes are on the crystal's structure and ground state.", "The gap in r²SCAN is typically 20 to 30% too narrow, by our tests."], "values": {"has_imaginary_modes": false, "highest_frequency_cm-1": 621, "optical_frequencies_at_gamma_cm-1": [61, 61, 64, 64, 114, 114, 150, 170, 251, 291, 291, 297, 297, 306, 306, 318, 350, 357, 392, 392, 594], "highest_longitudinal_frequency_at_gamma_cm-1": 621, "frequencies_at_zone_boundary_cm-1": {"q = (0, 0, 3/2)": [38, 38, 39, 39, 69, 69, 82, 93, 114, 114, 193, 261, 290, 290, 297, 297, 306, 306, 351, 353, 358, 392, 392, 621], "q = (0, 1/2, 1)": [75, 79, 88, 90, 98, 120, 159, 195, 199, 202, 263, 291, 310, 312, 314, 317, 322, 327, 340, 346, 353, 359, 460, 545], "q = (1/2, 0, 1/2)": [78, 84, 92, 92, 100, 112, 154, 193, 199, 208, 264, 291, 308, 313, 317, 317, 320, 326, 340, 348, 352, 358, 460, 545]}, "dispersion_cm-1": {"(ζ, 0, 0)": {"ζ = 0": [0, 0, 0, 61, 61, 64, 64, 114, 116, 150, 170, 251, 291, 297, 297, 303, 306, 318, 321, 350, 357, 392, 449, 594], "ζ = 3/8*": [77, 83, 88, 91, 99, 111, 151, 180, 187, 201, 250, 277, 306, 312, 316, 319, 319, 324, 345, 346, 352, 359, 464, 549], "ζ = 3/4": [62, 65, 81, 84, 89, 115, 136, 155, 158, 180, 208, 256, 301, 307, 308, 316, 318, 325, 340, 350, 356, 362, 466, 562], "ζ = 9/8*": [50, 51, 54, 76, 77, 86, 90, 120, 128, 147, 186, 252, 294, 301, 304, 309, 310, 316, 329, 349, 354, 383, 447, 589], "ζ = 3/2": [75, 79, 88, 90, 98, 120, 159, 195, 199, 202, 263, 291, 310, 312, 314, 317, 322, 327, 340, 346, 353, 359, 460, 545]}, "(ζ, ζ, 0)": {"ζ = 0": [0, 0, 0, 61, 61, 64, 64, 114, 116, 150, 170, 251, 291, 297, 297, 303, 306, 318, 321, 350, 357, 392, 449, 594], "ζ = 1/6*": [66, 88, 90, 97, 103, 108, 134, 160, 179, 187, 216, 260, 307, 311, 312, 318, 320, 323, 341, 348, 356, 364, 463, 551], "ζ = 1/4": [84, 94, 100, 111, 116, 121, 151, 183, 195, 229, 253, 280, 311, 312, 318, 321, 324, 329, 346, 350, 352, 359, 452, 532], "ζ = 1/3*": [91, 95, 105, 116, 120, 126, 153, 192, 194, 248, 267, 290, 305, 311, 315, 324, 325, 329, 344, 352, 354, 361, 444, 526], "ζ = 1/2": [75, 79, 88, 90, 98, 120, 159, 195, 199, 202, 263, 291, 310, 312, 314, 317, 322, 327, 340, 346, 353, 359, 460, 545]}, "(0, 0, ζ)": {"ζ = 0": [0, 0, 0, 61, 61, 64, 64, 114, 114, 150, 171, 264, 291, 291, 297, 297, 306, 306, 350, 355, 357, 392, 392, 621], "ζ = 3/8*": [10, 10, 23, 58, 58, 66, 66, 114, 114, 142, 177, 263, 291, 291, 297, 297, 306, 306, 350, 355, 357, 392, 392, 621], "ζ = 3/4*": [20, 20, 45, 53, 53, 68, 68, 114, 114, 126, 185, 263, 291, 291, 297, 297, 306, 306, 350, 354, 358, 392, 392, 621], "ζ = 9/8*": [30, 30, 46, 46, 66, 69, 69, 108, 114, 114, 191, 262, 290, 290, 297, 297, 306, 306, 351, 354, 358, 392, 392, 621], "ζ = 3/2": [38, 38, 39, 39, 69, 69, 82, 93, 114, 114, 193, 261, 290, 290, 297, 297, 306, 306, 351, 353, 358, 392, 392, 621]}}, "density_of_states": {"bin_width_cm-1": 40, "percent_of_modes": [0, 6, 19, 6, 8, 3, 5, 20, 22, 2, 0, 4, 0, 3, 1, 0]}, "mean_frequency_cm-1": 252, "mean_frequency_by_element_cm-1": {"Zn": 157, "Be": 416, "S": 282}, "debye_temperature_of_the_mean_frequency_K": 483, "widest_gap_cm-1": 59, "branch_groups": [{"branches": 23, "range_cm-1": [0, 467], "kinetic_energy_percent": {"S": 52, "Zn": 39}}, {"branches": 1, "range_cm-1": [526, 621], "kinetic_energy_percent": {"Be": 86, "S": 14}}], "zero_point_energy_meV_per_atom": 46.8, "vibrational_free_energy_meV_per_atom": {"50 K": 47, "100 K": 44, "200 K": 31, "298 K": 9, "600 K": -100, "1000 K": -302}, "vibrational_entropy_J_per_K_mol_atoms": {"50 K": 2.2, "100 K": 7.4, "200 K": 17.7, "298 K": 25.8, "600 K": 42.0, "1000 K": 54.4}, "isochoric_heat_capacity_J_per_K_mol_atoms": {"50 K": 4.6, "100 K": 10.9, "200 K": 18.7, "298 K": 21.6, "600 K": 24.0, "1000 K": 24.6}, "isochoric_specific_heat_at_298_K_J_per_g_K": 0.519, "mean_on_site_force_constant_N_per_m": {"Zn": 124, "Be": 99, "S": 166}, "rms_displacement_along_one_axis_at_298_K_Å": {"Zn": 0.099, "Be": 0.101, "S": 0.086}, "rms_displacement_along_one_axis_at_0_K_Å": {"Zn": 0.046, "Be": 0.072, "S": 0.048}, "rms_displacement_by_axis_at_298_K_Å": {"Zn": {"c": 0.098, "perpendicular to c": 0.1}, "Be": {"c": 0.093, "perpendicular to c": 0.104}, "S": {"c": 0.084, "perpendicular to c": 0.087}}}, "structure": {"cell": {"a": 3.722, "c": 36.596}, "sites": [["Zn", "3a", 0, 0, 0], ["Zn", "3a", 0, 0, 0.247], ["Zn", "3a", 0, 0, 0.494], ["Be", "3a", 0, 0, 0.7466], ["S", "3a", 0, 0, 0.1837], ["S", "3a", 0, 0, 0.4303], ["S", "3a", 0, 0, 0.6895], ["S", "3a", 0, 0, 0.9367]], "relaxed_in": "r²SCAN", "starting_structure": "a calculated one from the Materials Project"}, "ground_state": {"method": "r²SCAN", "program": "dft", "energy_above_hull_meV_per_atom": 37, "magnetic_order": "none"}, "notes_on_the_results": {"notes": ["The zone's boundary is listed only where a wave doubles the cell. The softest mode there has 66% of its kinetic energy on Zn and 33% on S, and moves the atoms mostly perpendicular to c."]}, "run_times": {"this_property": ["r²SCAN single point, 57 runs: from 6 s (8 atoms, 128 k-points) to 19 s (16 atoms, 64 k-points) on 4 vCPUs (AMD EPYC), summing to 14 min.", "r²SCAN single point, 56 runs (32 atoms, 32 k-points): 13 to 27 s each on 16 vCPUs, summing to 18 min.", "r²SCAN DFPT permittivity and Born charges with their ground state (8 atoms, 100 k-points, further k-points of its own for the field's response): 19 s on 4 vCPUs (Intel Xeon 6975P-C).", "phonopy, phonon spectrum and thermal properties from given force constants (8 atoms): 2 s on 4 vCPUs (Intel Xeon).", "phonopy, phonon density of states from given force constants (8 atoms): 2 s on 4 vCPUs (Intel Xeon).", "phonopy, phonon dispersion from given force constants (8 atoms): 2 s on 4 vCPUs (Intel Xeon).", "Together these used 5.8 vCPU-hours."]}}